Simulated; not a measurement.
{"formula": "Zn2NiV3O8", "space_group": "C2", "property": "relaxed structure and formation energy", "method": {"name": "r²SCAN+U (U = 2.4 eV on Ni and 1 eV on V)", "program": "dft", "known_error": "On oxides and halides with a U in our tests, it missed measured formation enthalpies by 0.03 eV per atom and volumes by 1% on average. Its competing phases and elements may have used any of our builds. Put on one zero, their energies agreed within 0.13 meV per atom in nine of ten, but about one magnetic run in fifty ended in another state."}, "notes": ["A learned potential took the relaxation's first steps, and DFT finished it. No distortion of lower symmetry was looked for, except any that an order of spins or orbitals brings, so the crystal may be unstable against one.", "The hull is built from a list of measured and predicted phases of these elements, in the same method. Most of those were relaxed by a learned potential and then loosely by DFT, which in a few left the potential's cell as it was.", "The energies of the metals with a U, and of O₂, F₂ and Cl₂, each have a shift that is fitted to measured formation enthalpies.", "A label such as V1 counts that element's sites, in the structure's order.", "The crystal's structure is within 0.1 Å of space group C2/m.", "The formation energy is relative to hcp Zn, Ni's fitted energy, V's fitted energy and O₂'s fitted energy.", "Its gap is called direct or indirect in the zone of the magnetic cell, which is twice as large as the crystal's primitive cell and folds its bands.", "In our tests on oxides, the gap in r²SCAN with a U missed measured ones by 0.5 eV on average, and was about as often too wide as too narrow.", "r²SCAN+U can choose the wrong magnetic order, or give one to a crystal that really has none.", "With a U, an order of the d orbitals can distort a crystal far more than it really does."], "caution": "Some of these results are doubtful; see the notes after them.", "values": {"formation_energy_eV_per_atom": -2.133, "energy_above_hull_meV_per_atom": 0, "band_gap_eV": 0.67, "gap_is_direct": false, "least_direct_gap_eV": 0.7, "density_g_per_cm3": 5.33, "volume_Å3_per_atom": 10.47, "magnetic_order": "antiferromagnetic", "kind_of_order_is_decided_in_this_method": true, "net_moment_μB_per_formula_unit": 0.0, "dimensions_of_bonding": 3, "is_polar": false, "nearest_neighbours_Å": {"V–O": 1.93, "Zn–O": 1.94, "Ni–O": 2.05}, "neighbours": {"Zn": "4 O (1 at 1.94, 1 at 1.95 and 2 at 1.97 Å) [ZnO₄ tetrahedron, angles 106 to 112°]", "Ni": "6 O (2 at 2.05 and 4 at 2.07 Å) [NiO₆ octahedron, angles 82 to 98°]", "V1": "6 O (2 at 1.93, 2 at 1.96 and 2 at 1.99 Å) [VO₆ octahedron, angles 85 to 94°]", "V2": "6 O at 1.98 to 2.08 Å [VO₆ octahedron, angles 82 to 98°]", "O1, O2 and O4": "2 V at 1.96 to 1.99 Å, 1 Zn at 1.94 to 1.97 Å and 1 Ni at 2.05 to 2.07 Å", "O3": "3 V (1 at 1.93, 1 at 2.07 and 1 at 2.08 Å) and 1 Zn at 1.97 Å"}, "shortest_distances_of_other_pairs_Å": {"V–V": 2.9, "Ni–V": 2.95, "Zn–Ni": 3.4, "Zn–V": 3.42, "Zn–Zn": 3.58}, "lowest_mixture_of_other_formulas": [{"formula": "ZnV2O4", "space_group": "I4_1/a", "share_of_atoms": 0.5, "formation_energy_eV_per_atom": -2.34, "structure_is_from": "the Materials Project"}, {"formula": "ZnNiVO4", "space_group": "C222_1", "share_of_atoms": 0.5, "formation_energy_eV_per_atom": -1.927, "structure_is_by_analogy": true}], "energy_above_that_mixture_meV_per_atom": 0}, "structure": {"cell": {"a": 10.137, "b": 5.954, "c": 5.983, "beta": 125.74}, "sites": [["Zn", "4c", 0.1253, 0, 0.8684], ["Ni", "2a", 0, 0.504, 0], ["V", "2b", 0, 0.4984, 0.5], ["V", "4c", 0.2485, 0.2563, 0.5005], ["O", "4c", 0.0071, 0.2751, 0.2668], ["O", "4c", 0.0109, 0.7312, 0.2722], ["O", "4c", 0.2349, 0.5071, 0.7251], ["O", "4c", 0.2482, 0.5055, 0.2801]], "relaxed_in": "r²SCAN+U (U = 2.4 eV on Ni and 1 eV on V)", "before_relaxation": {"source": "a guess, made by putting other elements into another crystal's structure, and relaxing or resizing it with learned potentials", "space_group": "R-3m", "cell": {"a": 5.91, "c": 14.428}, "sites": [["Zn", "6c", 0, 0, 0.3771], ["Ni", "3a", 0, 0, 0], ["V", "9d", 0.5, 0, 0.5], ["O", "6c", 0, 0, 0.2411], ["O", "18h", 0.1546, 0.8454, 0.0902]]}}, "notes_on_the_results": {"notes": ["The crystal's relaxation began in space group R-3m with 14 atoms in the primitive cell, and didn't keep that symmetry.", "Through its 4 O, Zn shares corners with 3 Ni and 9 V. Through its 6 O, Ni shares edges with 6 V, and corners with 6 Zn. Through its 6 O, each V shares edges with 2 Ni and 4 V, and corners with 6 Zn.", "No other structure of this formula was found to lie lower.", "Occupations of the d shells' natural orbitals, out of 1 for each spin, with U = 2.4 eV on Ni and 1 eV on V: Ni, majority 1.00 × 3, 0.99 × 2 and minority 1.00, 0.99 × 2, 0.17, 0.15; V2, majority 0.98, 0.90, 0.29, 0.23, 0.15 and minority 0.25, 0.21, 0.11, 0.08 × 2; V1, majority 0.99, 0.36, 0.35, 0.24 × 2 and minority 0.29, 0.28, 0.15 × 2, 0.11.", "The electrons with a U may settle in several states, and this is the lowest that a search found in this cell. The orbitals with a U have less symmetry than the starting structure, and the atoms were free to follow."]}, "run_times": {"relaxation_and_ground_state": ["The learned potential PET-OMat, first guess at the structure, which DFT may not use (14 atoms): 9 s on 4 vCPUs (AMD EPYC).", "r²SCAN+U single point, 14 runs: from 11 s (14 atoms, 5×5×5 k-mesh, light settings) to 25 s (14 atoms, 4×4×4 k-mesh, spin-polarised) on 4 vCPUs, summing to 4.6 min.", "r²SCAN+U single point, 13 runs (spin-polarised): from 12 s (14 atoms, 5×5×5 k-mesh, light settings) to 38 s (28 atoms, 150 k-points) on 16 vCPUs (AMD EPYC), summing to 5.0 min.", "r²SCAN+U search for the lowest filling of the orbitals, 4 runs (spin-polarised, light settings): from 26 s (28 atoms, 8 k-points) to 3.5 min (14 atoms, 16 k-points) on 4 vCPUs, summing to 8.4 min.", "r²SCAN+U relaxation, 9 runs (spin-polarised): from 16 s (14 atoms, 294 k-points, 2 steps) to 78 s (28 atoms, 72 k-points, 8 steps) on 16 vCPUs (AMD EPYC), summing to 6.2 min.", "r²SCAN+U single point with band energies, 3 runs (28 atoms, 150 k-points, spin-polarised): from 38 s (bands at 45 k-points) to 71 s (bands at 151 k-points) on 16 vCPUs (AMD EPYC), summing to 2.6 min.", "Together these used 4.5 vCPU-hours."]}}